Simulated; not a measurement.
{"formula": "NaAuGe", "space_group": "Imm2", "property": "electric field gradients and quadrupole couplings", "method": {"name": "r²SCAN", "program": "dft", "known_error": "These runs use's own PAW data, which differ from the ground state's."}, "notes": ["The gradients are for atoms at rest. Vzz is the tensor's principal value of largest size. A coupling is the size of eQVzz/h, for the isotope's tabulated quadrupole moment Q (Stone, IAEA, INDC(NDS)-0833, 2021). A site's number counts its element's sites in the structure's order.", "Spin–orbit coupling is left out, which can move the gradients at and beside Au. In our tests it moved some heavy elements' by next to nothing, and Bi's in Bi₂Se₃ by over half."], "caution": "Some of these results are doubtful; see the notes after them.", "structure": {"cell": {"a": 4.429, "b": 7.237, "c": 7.54}, "sites": [["Na", "2a", 0, 0, 0], ["Na", "2b", 0, 0.5, 0.1224], ["Au", "4d", 0, 0.2055, 0.4051], ["Ge", "4d", 0, 0.3239, 0.7286]], "relaxed_in": "r²SCAN", "starting_structure": "a measured one from the Crystallography Open Database"}, "values": {"sites": {"Na1": {"Vzz_1e21_V_per_m2": 0.45, "asymmetry": 0.33, "isotope": "23Na", "quadrupole_coupling_size_MHz": 1.13, "highest_NQR_line_MHz": 0.574}, "Na2": {"Vzz_1e21_V_per_m2": -0.22, "asymmetry": 0.98, "isotope": "23Na", "quadrupole_coupling_size_MHz": 0.559, "highest_NQR_line_MHz": 0.321}, "Au": {"Vzz_1e21_V_per_m2": 24.2, "asymmetry": 0.02, "Vzz_axis": "at 83° to its shortest bond (to Ge)", "isotope": "197Au", "quadrupole_coupling_size_MHz": 321, "highest_NQR_line_MHz": 160}, "Ge": {"Vzz_1e21_V_per_m2": -2.45, "asymmetry": 0.3, "isotope": "73Ge", "quadrupole_coupling_size_MHz": 11.6, "highest_NQR_line_MHz": 1.92}}}, "ground_state": {"method": "r²SCAN", "program": "dft", "energy_above_hull_meV_per_atom": 0, "magnetic_order": "none"}, "notes_on_the_results": {"notes": ["Among the atoms of Au, Vzz lies along 2 different directions.", "By Löwdin's projections in the DFT code, Au's d orbitals hold 9.69 electrons, and dxy + dx²−y² − (dxz + dyz)/2 − dz² is −0.09, with z along the axis of Vzz. These counts move charge from anions to cations, so they compare only between sites with like neighbours, and to about 0.03 electron. A positive imbalance makes Vzz more positive, but uneven p orbitals, which aren't counted, often outweigh it.", "The gradient at Au is less sure than the known error says. Those of linear gold(I) were 11 to 38% too small, and those of square-planar gold(III) up to 1.9 mm/s off, most of all where the measured one is near zero.", "At Na1, Na2 and Ge, a coarser mesh of k-points may change the gradient by up to a quarter, or by 0.04 × 10²¹ V/m² where it is small.", "Where the asymmetry is near 1, Vzz's sign and axis say little.", "The remaining notes are on the crystal's structure and ground state.", "Learned potentials relaxed some other structures of this formula and put them higher, and DFT didn't calculate them, so one may still be lower."]}, "run_times": {"this_property": ["r²SCAN single point with electric field gradients (6 atoms, 3,600 k-points): 77 s on 4 vCPUs (Intel Xeon).", "r²SCAN single point with electric field gradients on a coarser k-mesh as a check (6 atoms, 1,440 k-points): 42 s on 4 vCPUs (Intel Xeon).", "r²SCAN single point (6 atoms, 768 k-points): 28 s on 4 vCPUs (AMD EPYC).", "Together these used 9.8 vCPU-minutes."]}}